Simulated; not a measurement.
{"formula": "Ba2TiO4", "space_group": "P2_1/c", "property": "Raman spectrum", "method": {"name": "harmonic modes at Γ, from force constants, Born charges and Raman tensors by perturbation theory in r²SCAN, with Placzek's formula for a powder's areas at 532 nm and 300 K, off resonance", "program": "The DFT code, with our own scripts for the modes, their symmetries and their areas", "known_error": "In our tests on 40 insulators, half of 110 measured Raman lines were met within 1.4%, and nine in ten within 7%; the line of largest area was the one that is measured strongest in 8 of 10 crystals (whose spectra we took from memory), and no efficiency was set against a measured one."}, "notes": ["Strongest means of largest area. Widths aren't calculated, and a narrow line may stand taller.", "Only a few kinds of bond are examined in naming a mode's motion, so it may also stretch others.", "The remaining notes are on the crystal's structure and ground state.", "In a wide-gap oxide of Ti, V, Nb, Ta, Mo or W, the gap in r²SCAN is typically 0 to 15% below the measured edge of absorption, by our tests."], "values": {"lines_allowed_by_symmetry": 42, "strongest_line_cm-1": 759, "strongest_line_percent_of_area": 25, "strongest_line_efficiency_1e-9_per_cm_per_sr": 120, "total_efficiency_1e-9_per_cm_per_sr": 490, "lines": [{"frequency_cm-1": 48, "symmetry": "Bg", "area_percent_of_strongest": null, "kinetic_energy_and_motion": "Ba 79%, O 16%"}, {"frequency_cm-1": 54, "symmetry": "Ag", "area_percent_of_strongest": 3, "kinetic_energy_and_motion": "Ba 68%, O 26%"}, {"frequency_cm-1": 73, "symmetry": "Ag", "area_percent_of_strongest": 4, "kinetic_energy_and_motion": "Ba 89%"}, {"frequency_cm-1": 76, "symmetry": "Bg", "area_percent_of_strongest": 4, "kinetic_energy_and_motion": "Ba 98%"}, {"frequency_cm-1": 82, "symmetry": "Ag", "area_percent_of_strongest": 32, "kinetic_energy_and_motion": "Ba 87%"}, {"frequency_cm-1": 86, "symmetry": "Ag", "area_percent_of_strongest": 10, "kinetic_energy_and_motion": "Ba 91%"}, {"frequency_cm-1": 86, "symmetry": "Bg", "area_percent_of_strongest": 1, "kinetic_energy_and_motion": "Ba 77%"}, {"frequency_cm-1": 90, "symmetry": "Bg", "area_percent_of_strongest": "<1", "kinetic_energy_and_motion": "Ba 84%"}, {"frequency_cm-1": 90, "symmetry": "Ag", "area_percent_of_strongest": 6, "kinetic_energy_and_motion": "Ba 88%"}, {"frequency_cm-1": 100, "symmetry": "Ag", "area_percent_of_strongest": 17, "kinetic_energy_and_motion": "Ba 87%"}, {"frequency_cm-1": 108, "symmetry": "Ag", "area_percent_of_strongest": 18, "kinetic_energy_and_motion": "O 62%, Ba 33%"}, {"frequency_cm-1": 112, "symmetry": "Bg", "area_percent_of_strongest": 1, "kinetic_energy_and_motion": "Ba 85%"}, {"frequency_cm-1": 127, "symmetry": "Bg", "area_percent_of_strongest": "<1", "kinetic_energy_and_motion": "Ba 59%, O 31%"}, {"frequency_cm-1": 143, "symmetry": "Bg", "area_percent_of_strongest": 9, "kinetic_energy_and_motion": "O 86%; turns TiO₄ groups"}, {"frequency_cm-1": 149, "symmetry": "Ag", "area_percent_of_strongest": 9, "kinetic_energy_and_motion": "O 68%, Ti 26%; shifts TiO₄ groups"}, {"frequency_cm-1": 156, "symmetry": "Bg", "area_percent_of_strongest": 3, "kinetic_energy_and_motion": "Ba 50%, O 37%"}, {"frequency_cm-1": 158, "symmetry": "Ag", "area_percent_of_strongest": 26, "kinetic_energy_and_motion": "O 70%, Ba 16%"}, {"frequency_cm-1": 161, "symmetry": "Bg", "area_percent_of_strongest": "<1", "kinetic_energy_and_motion": "O 64%, Ba 28%"}, {"frequency_cm-1": 165, "symmetry": "Ag", "area_percent_of_strongest": 14, "kinetic_energy_and_motion": "O 76%, Ti 16%"}, {"frequency_cm-1": 173, "symmetry": "Ag", "area_percent_of_strongest": 6, "kinetic_energy_and_motion": "O 55%, Ti 28%, Ba 18%; shifts TiO₄ groups"}, {"frequency_cm-1": 176, "symmetry": "Bg", "area_percent_of_strongest": 1, "kinetic_energy_and_motion": "O 55%, Ti 31%; shifts TiO₄ groups"}, {"frequency_cm-1": 192, "symmetry": "Bg", "area_percent_of_strongest": 2, "kinetic_energy_and_motion": "O 69%, Ti 26%; shifts TiO₄ groups"}, {"frequency_cm-1": 199, "symmetry": "Ag", "area_percent_of_strongest": 8, "kinetic_energy_and_motion": "O 81%, Ti 15%; turns TiO₄ groups"}, {"frequency_cm-1": 207, "symmetry": "Bg", "area_percent_of_strongest": 7, "kinetic_energy_and_motion": "O 78%, Ti 20%; turns TiO₄ groups"}, {"frequency_cm-1": 277, "symmetry": "Ag", "area_percent_of_strongest": 35, "kinetic_energy_and_motion": "O 96%; bends TiO₄ groups"}, {"frequency_cm-1": 297, "symmetry": "Bg", "area_percent_of_strongest": 11, "kinetic_energy_and_motion": "O 93%; bends TiO₄ groups"}, {"frequency_cm-1": 310, "symmetry": "Ag", "area_percent_of_strongest": 19, "kinetic_energy_and_motion": "O 98%; bends TiO₄ groups"}, {"frequency_cm-1": 313, "symmetry": "Bg", "area_percent_of_strongest": 31, "kinetic_energy_and_motion": "O 93%; bends TiO₄ groups"}, {"frequency_cm-1": 327, "symmetry": "Ag", "area_percent_of_strongest": 4, "kinetic_energy_and_motion": "O 81%, Ti 18%; bends TiO₄ groups"}, {"frequency_cm-1": 333, "symmetry": "Bg", "area_percent_of_strongest": 3, "kinetic_energy_and_motion": "O 89%; bends TiO₄ groups"}, {"frequency_cm-1": 352, "symmetry": "Bg", "area_percent_of_strongest": 1, "kinetic_energy_and_motion": "O 84%; bends TiO₄ groups"}, {"frequency_cm-1": 358, "symmetry": "Ag", "area_percent_of_strongest": 5, "kinetic_energy_and_motion": "O 83%, Ti 17%; bends TiO₄ groups"}, {"frequency_cm-1": 365, "symmetry": "Ag", "area_percent_of_strongest": 1, "kinetic_energy_and_motion": "O 78%, Ti 19%; bends TiO₄ groups"}, {"frequency_cm-1": 372, "symmetry": "Bg", "area_percent_of_strongest": "<1", "kinetic_energy_and_motion": "O 82%; bends TiO₄ groups"}, {"frequency_cm-1": 665, "symmetry": "Ag", "area_percent_of_strongest": 2, "kinetic_energy_and_motion": "O 63%, Ti 37%; stretches Ti–O antisymmetrically"}, {"frequency_cm-1": 676, "symmetry": "Bg", "area_percent_of_strongest": "<1", "kinetic_energy_and_motion": "O 63%, Ti 36%; stretches Ti–O antisymmetrically"}, {"frequency_cm-1": 683, "symmetry": "Ag", "area_percent_of_strongest": 3, "kinetic_energy_and_motion": "O 62%, Ti 38%; stretches Ti–O antisymmetrically"}, {"frequency_cm-1": 694, "symmetry": "Bg", "area_percent_of_strongest": "<1", "kinetic_energy_and_motion": "O 62%, Ti 38%; stretches Ti–O antisymmetrically"}, {"frequency_cm-1": 715, "symmetry": "Ag", "area_percent_of_strongest": 3, "kinetic_energy_and_motion": "O 65%, Ti 35%; stretches Ti–O antisymmetrically"}, {"frequency_cm-1": 742, "symmetry": "Bg", "area_percent_of_strongest": "<1", "kinetic_energy_and_motion": "O 64%, Ti 35%; stretches Ti–O antisymmetrically"}, {"frequency_cm-1": 759, "symmetry": "Ag", "area_percent_of_strongest": 100, "kinetic_energy_and_motion": "O 99%; stretches Ti–O symmetrically"}, {"frequency_cm-1": 762, "symmetry": "Bg", "area_percent_of_strongest": "<1", "kinetic_energy_and_motion": "O 100%; stretches Ti–O symmetrically"}], "optical_modes_by_where_symmetry_allows_them": {"Raman": "21Ag + 21Bg", "infrared": "20Au + 19Bu"}, "mean_electronic_permittivity": 3.64}, "structure": {"cell": {"a": 6.148, "b": 7.682, "c": 11.873, "beta": 117.45}, "sites": [["Ba", "4e", 0.0251, -0.0011, 0.3007], ["Ba", "4e", 0.3069, 0.1594, 0.0743], ["Ti", "4e", 0.3434, 0.72, 0.0828], ["O", "4e", 0.1424, 0.6755, 0.6375], ["O", "4e", 0.2591, 0.6813, 0.4281], ["O", "4e", 0.2791, 0.0091, 0.5655], ["O", "4e", 0.3336, 0.2397, 0.8116]], "relaxed_in": "r²SCAN", "starting_structure": "a measured one from the Crystallography Open Database"}, "ground_state": {"method": "r²SCAN", "program": "dft", "energy_above_hull_meV_per_atom": 0, "magnetic_order": "none"}, "notes_on_the_results": {"notes": ["Its lines under 50 cm⁻¹ aren't counted among the strongest, in the shares or in the efficiencies. They lie close to the laser's own line, and their areas go nearly as the inverse square of an unsure frequency. As calculated, and in percent of the strongest line above 50 cm⁻¹, the area is 1 at 48 cm⁻¹.", "In the vibration at 759 cm⁻¹, with the largest move of an atom taken as 0.1 Å, the first-order changes of length include +0.06 to +0.11 Å for Ti–O (1.79 to 1.83 Å long, and changing most at 1.79) and −0.10 to +0.01 Å for Ba–O (2.55 to 2.98 Å long, and changing most at 2.55).", "A separate calculation of its harmonic spectrum, by frozen waves, found no imaginary mode at its own wavevectors."]}, "run_times": {"this_property": ["r²SCAN DFPT Γ-point phonons, permittivity and Born charges with their ground state (28 atoms, 24 k-points, further k-points of its own for the field's response): 1.8 min on 16 vCPUs (AMD EPYC).", "r²SCAN DFPT Raman tensors and χ⁽²⁾ with their ground state (28 atoms, 12 k-points, 24-point k-mesh for the density and further k-points of its own for the field's response): 3.2 min on 16 vCPUs (AMD EPYC).", "Together these used 81 vCPU-minutes."]}}